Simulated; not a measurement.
{"formula": "Ba2SnAs2", "space_group": "P2_1/c", "property": "effective masses", "method": {"name": "r²SCAN+rVV10 without spin–orbit coupling or phonons, as the bare bands' conductivity masses, averaged over each edge's carriers at 300 K", "program": "The DFT code and BoltzTraP2 26.3.1", "known_error": "In our tests against HSE06 with spin–orbit coupling, r²SCAN's mean masses were 8% off for the electrons of 12 semiconductors and 13% off for the holes of nine, which were mostly too light."}, "notes": ["A carrier's mass is the harmonic mean over directions.", "The distance to the next band is the least at one k-point, among the states within 0.1 eV of the edge.", "Coordinates of k are in the reciprocal axes of the conventional cell."], "caution": "The crystal's structure or ground state is in some doubt; see the notes after the results.", "structure": {"cell": {"a": 8.941, "b": 9.79, "c": 7.849, "beta": 105.09}, "sites": [["Ba", "4e", 0.0084, 0.1351, 0.2575], ["Ba", "4e", 0.4569, 0.6584, 0.0883], ["Sn", "4e", 0.3481, 0.0544, 0.9885], ["As", "4e", 0.2203, 0.6134, 0.6629], ["As", "4e", 0.2428, 0.1144, 0.6567]], "relaxed_in": "r²SCAN+rVV10", "starting_structure": "a calculated one from the Open Quantum Materials Database"}, "values": {"electron_mass_mₑ": 0.68, "electron_masses_by_direction_mₑ": {"along c": 0.45, "along b": 0.5, "normal to the bc plane": 5.6}, "electron_density_of_states_mass_mₑ": 1.7, "effective_density_of_conduction_states_at_300_K_per_cm3": 5.6e+19, "conduction_bottom_at": "near k = (0.27, 0, 0.4)", "distance_to_the_next_conduction_band_eV": 0.05, "hole_mass_mₑ": 1.2, "hole_masses_by_direction_mₑ": {"along [101]": 0.93, "along b": 1.3, "at 8° from [10−1]": 1.5}, "hole_density_of_states_mass_mₑ": 1.8, "effective_density_of_valence_states_at_300_K_per_cm3": 5.9e+19, "valence_top_at": "near k = (0.35, 0, −0.22)", "distance_to_the_next_valence_band_eV": 0.0}, "ground_state": {"method": "r²SCAN+rVV10", "program": "dft", "energy_above_hull_meV_per_atom": 12, "magnetic_order": "none"}, "notes_on_the_results": {"notes": ["The remaining notes are on the crystal's structure and ground state.", "At its size, the gap in r²SCAN+rVV10 is typically 20 to 40% too narrow, by our tests, and can be under half the real one."]}, "run_times": {"this_property": ["r²SCAN+rVV10 single point with band energies, 7 runs (20 atoms, 36 k-points): from 11 s (bands at 2 k-points) to 87 s (bands at 320 k-points) on 16 vCPUs (AMD EPYC), summing to 5.7 min.", "BoltzTraP2, band interpolation and Boltzmann transport (20 atoms, 6 bands, 744 irreducible k-points): 12 s on 4 vCPUs (AMD EPYC).", "Together these used 91 vCPU-minutes."]}}